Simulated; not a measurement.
{"formula": "Ta5Si3", "space_group": "I4/mcm", "property": "dilute substitutional solute", "of": {"solute": "Ga"}, "method": {"name": "r²SCAN supercell, relaxed in a fixed cell and corrected for its strain", "program": "dft", "known_error": "In pure non-magnetic metals, plain r²SCAN missed 22 measured heats of solution by 0.13 eV on average and up to 0.5, 32 changes of volume by 0.6 Å³ and up to 3.8, with transition metals' the worst, and 18 bindings with a vacancy by 0.07 eV and up to 0.2, and all three heats at saturation were 0.3 to 0.7 eV too high; no compound was checked."}, "notes": ["One atom of Ga took the place of one of Si or Ta in a supercell of 80 atoms that repeats every 11.9 Å, and the atoms were relaxed in the fixed cell. Each of four unlike sites was calculated.", "No site between the atoms was calculated. Each relaxation kept its starting symmetry, so a lower form with less would have been missed. Zero-point motion and the entropy of vibrations are left out.", "An element's sites are numbered in the order in which the structure lists them.", "The values leave out spin–orbit coupling."], "caution": "The crystal's structure or ground state is in some doubt; see the notes after the results.", "values": {"replaces": "Si", "site": ["Si", "4a", 0, 0, 0.25], "heat_of_solution_from_its_element_eV": -1.08, "chemical_potential_of_the_replaced_atom_for_that_heat_from_its_element_eV": -1.54, "heat_of_solution_at_saturation_eV": -0.09, "change_of_volume_Å3_per_solute_atom": 2.3}, "structure": {"cell": {"a": 6.528, "c": 11.855}, "sites": [["Ta", "4c", 0, 0, 0], ["Ta", "16l", 0.1651, 0.6651, 0.1499], ["Si", "4a", 0, 0, 0.25], ["Si", "8h", 0.3704, 0.8704, 0]], "relaxed_in": "r²SCAN", "starting_structure": "a measured one from the Crystallography Open Database"}, "ground_state": {"method": "r²SCAN", "program": "dft", "energy_above_hull_meV_per_atom": 0, "magnetic_order": "none"}, "notes_on_the_results": {"notes": ["Its heat of solution on Si1 is −1.08 eV, counted from α-Ga (space group Cmce), so dissolving it gives off heat. That is for the growth of the host that favours the solute most, with a chemical potential, counted from the element at 0 K, of −1.54 eV for Si, in equilibrium with solid Ta₂Si from the Materials Project. It would be −0.85 eV on Si2, 1.35 eV on Ta2 and 1.57 eV on Ta1, in the growth that favours each. So those differences aren't site preferences. In a growth in which the host is poorest in Si, the Ga prefers the site of Si1 to that of Ta2 by 3.23 eV. In a growth in which the host is poorest in Ta, the Ga prefers the site of Si1 to that of Ta2 by 1.12 eV. At saturation the heat on Si1 is −0.09 eV, with chemical potentials, counted from the elements at 0 K, of −0.05 eV for Ga and −0.59 eV for Si, in equilibrium with solid Ta₅GaSi₂ (structure by analogy). That heat depends on how stable solid Ta₅GaSi₂ really is, for which only a predicted structure was used. With little or no cost even then, it may dissolve far beyond the dilute limit, or form a compound that isn't listed.", "Relaxing moves the nearest atoms: 10 Ta by 0.03 Å outwards on average. By the cell's stress and the host's bulk modulus, each atom of Ga would swell the crystal by 2.3 Å³, or 15% of a mean atom's volume. No moment was put on the solute.", "The remaining notes are on the crystal's structure and ground state.", "Learned potentials relaxed some other structures of this formula and put them higher, and DFT didn't calculate them, so one may still be lower."]}, "run_times": {"this_property": ["Choice of a supercell: 4 s on 16 vCPUs (AMD EPYC).", "r²SCAN single point, 11 runs: from 13 s (16 atoms, 540 k-points) to 6.1 min (80 atoms, 108 k-points) on 16 vCPUs (AMD EPYC), summing to 25 min.", "r²SCAN relaxation in a fixed cell, 8 runs (80 atoms, 3×3×3 k-mesh): from 39 s (5 steps) to 3.9 min (7 steps) on 16 vCPUs (AMD EPYC), summing to 14 min.", "Together these used 11 vCPU-hours.", "Its runs, timed or not, include those on the perfect crystal, but not any shared ones behind its elements' energies and its competing phases."]}}